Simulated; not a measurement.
{"formula": "CuFeAu2O6", "space_group": "C2/c", "property": "refractive index and optical absorption", "method": {"name": "r²SCAN+U by independent particles, moved to HSE06's gap, without excitons, local fields, phonons or spin–orbit coupling", "program": "dft", "known_error": "We have no test on magnets, and in our tests on 54 other crystals with direct gaps over 1.2 eV, it missed the refractive index measured below the gap by 3% on average."}, "notes": ["HSE06 can hold up moments and open a false gap in a compound of more than divalent copper that is really a metal.", "The onsets share the error of HSE06's gap. In our tests on 44 magnetic insulators of 3d metals, HSE06 missed the measured gap, mostly an edge of absorption, by 0.7 eV on average, and was usually too wide.", "Coordinates of k are in the reciprocal axes of the conventional cell.", "The remaining notes are on the crystal's structure and ground state.", "r²SCAN binds monovalent Cu in oxides too weakly against divalent Cu and the metal, by about 0.1 eV for each Cu atom in our test against measurement. So it makes Cu₂O unstable against CuO and Cu, though the real one is stable.", "r²SCAN+U can choose the wrong magnetic order, or give one to a crystal that really has none."], "caution": "Some of these results are doubtful; see the notes after them.", "values": {"refractive_index_at_long_wavelengths": 3.09, "electronic_permittivity": 9.54, "refractive_index_at_589_nm": 3.69, "refractive_index_at_589_nm_by_polarisation": {"along b": 3.46, "at 38° from a": 3.71, "at 38° from c": 3.9}, "birefringence_at_long_wavelengths": 0.345, "birefringence_at_589_nm": 0.438, "abbe_number": null, "onset_of_direct_absorption_at_1_per_μm_eV": 1.32, "onset_above_band_gap_eV": 0.08, "onset_of_direct_absorption_at_10_per_μm_eV": 1.66, "direct_absorption_at_589_nm_per_μm": 21, "efficiency_of_an_ideal_solar_cell_0.5_μm_thick_by_direct_absorption_percent": 30.6}, "structure": {"cell": {"a": 9.845, "b": 9.441, "c": 4.98, "beta": 90.26}, "sites": [["Cu", "4e", 0, 0.0912, 0.25], ["Fe", "4e", 0, 0.5963, 0.25], ["Au", "8f", 0.2486, 0.1516, 0.7658], ["O", "8f", 0.1091, 0.0524, 0.5596], ["O", "8f", 0.1074, 0.2487, 1.0023], ["O", "8f", 0.11, 0.444, 0.4434]], "relaxed_in": "r²SCAN+U (U = 2.5 eV on Fe)", "starting_structure": "a calculated one from the Alexandria database"}, "ground_state": {"method": "r²SCAN+U", "program": "dft", "energy_above_hull_meV_per_atom": 104, "magnetic_order": "antiferromagnetic"}, "notes_on_the_results": {"notes": ["Every transition is moved up by 1.03 eV, which makes the least direct gap 1.32 eV, as in HSE06. The band gap in HSE06 is 1.24 eV, and without phonons nothing is absorbed between the two.", "The transition across r²SCAN+U's least direct gap, at a point near k = (0.05, 0, −0.31), is forbidden or nearly so: its Kane energy 2|p|²/m is under 0.01 eV. No transition at that point up to 3.0 eV higher has a mean Kane energy of 1 eV.", "The polarisations' onsets lie close together: their spread, from where one reaches 1 per μm to where all do, is 0.05 eV.", "Up to 8 eV, the mean ε₂, smoothed by 0.1 eV, has peaks of 8.5 at 2.3 eV and 8.0 at 4.2 eV.", "Light of 589 nm lies above the direct gap, so the index there is the real part of a complex one, which we haven't tested and which can change fast with the wavelength. The mean index doesn't rise from 656 nm to 486, where it is 3.36 and 2.87, so it has no Abbe number.", "Sunlight (AM1.5G) offers 38.1 mA/cm² above the band gap of 1.24 eV, of which a film 500 nm thick on a mirror, with no reflection at its front, absorbs 35.3 by direct transitions. With only the radiative loss of a perfect absorber with that gap, a film's efficiency would be 30.6%. That is as uncertain as the absorption near the edge.", "The shift exceeds the gap that it corrects, so the strength of the absorption near the edge is uncertain. Where that absorption is strong, the index is uncertain too, even at long wavelengths. In a magnet one shift for all transitions is crude, and those within an ion's own shell, which colour many such crystals, are missing. If p, d or f levels of Au form a band edge, spin–orbit coupling mixes them, which can brighten a weak or forbidden transition, though not one that parity forbids.", "The remaining notes are on the crystal's structure and ground state.", "The crystal has moments on Cu, which has no U, and in our tests on such compounds so narrow a gap in r²SCAN+U was typically a seventh of HSE06's."]}, "run_times": {"this_property": ["HSE06 single point with band energies (20 atoms, 36 k-points, bands at 8 k-points, spin-polarised): 66 s on 16 vCPUs (AMD EPYC).", "r²SCAN+U single point with independent-particle optics (20 atoms, 160 k-points, 80-point k-mesh for the optics, 173 bands, k·p interpolation between the k-points, spin-polarised): 86 s on 16 vCPUs (AMD EPYC).", "r²SCAN+U single point with independent-particle optics (20 atoms, 160 k-points, 1 k-point for the optics, 33 empty bands, spin-polarised): 78 s on 16 vCPUs (AMD EPYC).", "Together these used 61 vCPU-minutes."]}}